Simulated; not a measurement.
{"formula": "ScZr2Pt9", "space_group": "P4/mmm", "property": "plasma frequency and Fermi velocity", "method": {"name": "r²SCAN", "program": "The DFT code and BoltzTraP2 26.3.1", "known_error": "In our tests on 28 metals, its plasma frequencies missed the measured ones by 13% in the median and were mostly too high, most of all in the magnets Fe and FeSn, at 1.7 and 2.6 times the measured."}, "notes": ["BoltzTraP2 interpolated the bands from 4608 irreducible k-points. The sums over the Fermi surface are at 300 K, without spin–orbit coupling. The plasma frequency is Drude's, unscreened. All electrons are taken to have one mean free path λ, which isn't calculated. Correlations that make electrons heavier are left out."], "structure": {"cell": {"a": 4.008, "c": 12.017}, "sites": [["Sc", "1a", 0, 0, 0], ["Zr", "2g", 0, 0, 0.3303], ["Pt", "1c", 0.5, 0.5, 0], ["Pt", "2e", 0, 0.5, 0.5], ["Pt", "2h", 0.5, 0.5, 0.3333], ["Pt", "4i", 0, 0.5, 0.1663]], "relaxed_in": "r²SCAN", "starting_structure": "a calculated one from the Alexandria database"}, "values": {"plasma_frequency_eV": 3.25, "rms_fermi_velocity_1e5_m_per_s": 4.53, "resistivity_times_mean_free_path_1e-16_ohm_m2": 24.6, "lowest_plasma_frequency_eV": 2.97, "highest_plasma_frequency_eV": 3.38, "resistivity_times_mean_free_path_along_best_axis_1e-16_ohm_m2": 23.9, "resistivity_times_mean_free_path_along_worst_axis_1e-16_ohm_m2": 26.2}, "ground_state": {"method": "r²SCAN", "program": "dft", "energy_above_hull_meV_per_atom": 0, "magnetic_order": "none"}, "notes_on_the_results": {"notes": ["The plasma frequency is 3.38 eV in the ab plane and 2.97 along c, with a root mean square of 3.25. On their own k-mesh, these sums have 0.32 states per eV and atom at the Fermi level.", "The resistivity times λ is 23.9 × 10⁻¹⁶ Ω m² in the ab plane and 26.2 along c, with a harmonic mean of 24.6."]}, "run_times": {"this_property": ["r²SCAN single point with band energies (12 atoms, 256 k-points, bands at 50 k-points): 32 s on 4 vCPUs (Intel Xeon).", "r²SCAN single point with band energies, 16 runs (12 atoms, 256 k-points): from 7 s (bands at 115 k-points) to 58 s (bands at 320 k-points) on 16 vCPUs, summing to 6.5 min.", "BoltzTraP2, band interpolation and Boltzmann transport, 5 runs (12 atoms): from 5 s (7 bands, 50 irreducible k-points) to 29 s (9 bands, 1,734 irreducible k-points) on 4 vCPUs (Intel Xeon), summing to 68 s.", "BoltzTraP2, band interpolation and Boltzmann transport (12 atoms, 9 bands, 4,608 irreducible k-points): 1.7 min on 32 vCPUs (AMD EPYC).", "Together these used 2.7 vCPU-hours."]}}